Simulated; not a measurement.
{"step": "CHOH* → CH* + OH*", "face": "RuAl(110)", "about": "Part of a network of reactions for the thermal atomic layer deposition of RuAl on itself. The slab was cut from the crystal at rev-vdW-DF2's lattice (a = 2.993 Å), and is 6.3 Å thick, with its lowest 50% of atoms held and Al and Ru outermost. In rev-vdW-DF2 its surface energy is 42% above that of the lowest face that was tried, (100), at chemical potentials midway between those of the film's equilibria with its two neighbouring solids. In rev-vdW-DF2's tests of this slab with Cl, CO and an adatom, a finer k-mesh than the energies' moved an energy of adsorption by up to 0.007 eV (0.4%), a wider cell (where the site was the same) by 0.01 eV (0.6%), and more held layers by 0.05 eV (2.7%), where the percentages are of those energies' mean size. The clean slab has no moment in rev-vdW-DF2, but r²SCAN+rVV10 has a magnetic state that is 1 meV an atom lower, which isn't used.", "method": "Plane-wave PAW DFT in our DFT code. rev-vdW-DF2 made the structures and vibrations, from starts that learned potentials proposed, and r²SCAN+rVV10, optB88-vdW and RPBE are single points on those structures. optB88-vdW is close kin to rev-vdW-DF2, so their agreement shows little, and RPBE has no dispersion, so it binds large fragments too weakly. A star marks what is adsorbed. Each fragment is alone in its cell on a clean face, where a film that grows is crowded and rough. Energies are electronic, with no zero-point energy unless they say so. The slab is Al32Ru32, with its lowest 32 atoms held, in a cell of 1.01 nm² by 22.5 Å, with a dipole correction. Its k-mesh is 2×2 shifted for structures and 3×3 for energies, which are extrapolated from a Gaussian smearing of 0.2 eV. Each energy had a search for lower electronic states. rev-vdW-DF2's also tested for a magnet, and the other methods have spin only where it found one. Wavenumbers are with the slab held still, so by the reduced mass the stretch of a bond to one of its atoms is too low, by up to about half where that atom is much the lighter. Reactants and products are each at their lowest found, and apart, from runs that aren't among those timed here. Atoms count as bonded within 1.22 times the sum of their covalent radii plus 0.1 Å, and hollows of different stacking aren't told apart.", "search": "The learned potential PET-MAD began 18 scans and 40 guesses with the bonds half made, and refined the lowest, which it also tried at 24 other places. Another learned potential climbed from 32 copies of the lowest tops. DFT tried 1 of the lowest paths, and a lower one may exist. Moves between sites and conformers are taken to be faster than the step. One calculator jumped between all these structures, which is the likely cause of any warning on its trajectory's energy.", "known_errors": ["Against 15 barriers of small molecules on Ru, Rh, Ir and NiAl, derived from measurements (three are those of functionals that match molecular beams, one of them RPBE), the mean absolute error was 0.41 eV (46% of the mean size) in rev-vdW-DF2, 0.50 (55%) in r²SCAN+rVV10, 0.35 (39%) in optB88-vdW and 0.16 (18%) in RPBE. On average rev-vdW-DF2 put the 7 from the gas 0.56 eV (77%) too low, the 5 splittings on the surface 0.29 eV (31%) too low and the 3 recombinations 0.28 eV (22%) too high. In rev-vdW-DF2, 29 differences between them of over 0.2 eV (0.87 on average) were 58% off, and 86% had the right sign. So rev-vdW-DF2 missed our pass mark (0.2 eV and 25%, with differences under 50% off and 85% right in sign). RPBE met it. Trends between faces are barely tested. No measured case had a halogen, a precursor or a large ligand, or was on Mo or a silicide.", "A random 162 steps were searched again on PET-MAD alone, about three times as hard and from another seed. In rev-vdW-DF2 its top was over 0.1 eV lower (about 14% of a typical barrier) in 24, and that much higher in 11. Only 10 of the lower ones were converged saddles that lead to the products, and those were at most 0.5 eV lower.", "As a test of the program alone, VASP made r²SCAN+rVV10 single points on the same structures for 1099 steps of smaller fragments without spin. Its barriers differed from our DFT code's by a mean 0.004 eV (0.6% of their mean size), and by at most 0.03."], "outcome": "The top is a saddle that was converged on DFT's forces, with a negative curvature along its mode. DFT relaxations from its two sides gave the structures before and after it. Those could stop at 0.05 eV/Å, so either may be a shelf and no true minimum.", "top_above_the_reactants_eV": {"rev-vdW-DF2": 0.03, "r²SCAN+rVV10": 0.03, "optB88-vdW": 0.01, "RPBE": 0.03, "range": "0.02 eV, of values near zero (0.02 eV without RPBE)"}, "reaction_energy_eV": {"rev-vdW-DF2": -1.14, "r²SCAN+rVV10": -1.25, "optB88-vdW": -1.16, "RPBE": -1.01, "range": "0.24 eV, 21% of their mean size (0.11 eV without RPBE)", "signs": "agree"}, "rates": {"about": "By transition-state theory, at kT/h over the highest in free energy of the top and the two sides, with no tunnelling, diffusion or count of equivalent paths. Where two fragments meet, a constant is per site, and is to be multiplied by both coverages. The adsorbate's atoms vibrate harmonically on a rigid slab, with imaginary modes and those under 50 cm⁻¹ raised to that, which understates the entropy of what is loosely bound.", "°C": [200, 300, 400], "forward": {"rev-vdW-DF2_zero_point_change_to_the_top_eV": -0.04, "rev-vdW-DF2_prefactor_over_the_top_at_300_°C_per_s": "7.9e+12", "log10_rate_constant_per_s": {"rev-vdW-DF2": [12.9, 12.9, 13.0], "r²SCAN+rVV10": [13.0, 13.0, 13.0], "optB88-vdW": [13.0, 13.1, 13.1], "RPBE": [12.9, 12.9, 12.9], "range": [0.1, 0.2, 0.2], "range_without_RPBE": [0.1, 0.2, 0.1]}}, "backward": {"rev-vdW-DF2_zero_point_change_to_the_top_eV": 0.02, "rev-vdW-DF2_prefactor_over_the_top_at_300_°C_per_s": "2.6e+12", "log10_rate_constant_per_s": {"rev-vdW-DF2": [-0.3, 1.9, 3.5], "r²SCAN+rVV10": [-1.4, 1.0, 2.7], "optB88-vdW": [-0.4, 1.9, 3.5], "RPBE": [1.1, 3.0, 4.4], "range": [2.5, 2.0, 1.7], "range_without_RPBE": [1.1, 0.9, 0.8]}}}, "in_rev-vdW-DF2": {"apart": {"CHOH*": "C to 1 Al and 2 Ru; O to 1 Al", "CH*": "C to 2 Al and 2 Ru", "OH*": "O to 2 Al"}, "along_the_path": {"before": {"eV_against_the_top_on_the_structures_mesh": -0.03, "parting_C1–O3_Å": 1.56, "bonded": "C to 1 Al and 2 Ru; O to 1 Al"}, "top": {"eV_against_the_top_on_the_structures_mesh": 0.0, "parting_C1–O3_Å": 1.76, "bonded": "C to 1 Al and 2 Ru; O to 1 Al"}, "after": {"eV_against_the_top_on_the_structures_mesh": -1.11, "parting_C1–O3_Å": 3.15, "bonded": "C to 2 Al and 2 Ru; O to 1 Al and 1 Ru"}}, "at_the_top": {"bonds_to_the_slab_Å": {"C1–Ru(s)": [1.99, 1.99], "C1–Al(s)": [2.42], "O3–Al(s)": [1.9]}, "own_bonds_Å": {"C1–H2": 1.1, "C1–O3": 1.76, "O3–H4": 0.98}, "bader_charge_e": -0.86, "bader_charges_e": {"C1": -0.34, "H2": 0.07, "O3": -1.14, "H4": 0.54}, "work_function_eV": {"clean": 4.91, "with_it": 4.64}, "d_band_centre_of_the_bonded_atoms_when_clean_eV": -0.83, "largest_move_of_a_slab_atom_Å": 0.13, "wavenumbers_cm-1": "291i 145 175 420 474 536 616 641 839 1055 2951 3551", "structure_Å": "C1 0.00 0.00 1.36; H2 -0.39 0.31 2.34; O3 1.37 -0.95 1.95; H4 1.00 -1.72 2.42; Al(s) 1.69 -1.19 0.10; Ru(s) 0.71 1.32 0.05; Ru(s) -1.01 -1.12 0.06"}}, "run_times": ["a search for a fragment's poses with the learned potential PET-MAD (68 atoms): 174 s on 16 vCPUs (Intel Xeon).", "a search for a step's saddles with the learned potential PET-MAD (68 atoms): 301 s on 16 vCPUs (AMD EPYC).", "rev-vdW-DF2 search for a saddle and its ends in our DFT code, with the learned potential PET-MAD choosing the steps (68 atoms): 192 s on 16 vCPUs (AMD EPYC).", "rev-vdW-DF2 relaxation of a slab in our DFT code (64 atoms): 22 s on 16 vCPUs (AMD EPYC).", "rev-vdW-DF2 single point on a slab in our DFT code, with a search for lower electronic states, 3 runs (64 to 68 atoms): 40 to 566 s each on 16 vCPUs (AMD EPYC, Intel Xeon).", "r²SCAN+rVV10 single point on a slab in our DFT code, with a search for lower electronic states, 2 runs (64 to 68 atoms): 60 to 119 s each on 16 vCPUs (AMD EPYC).", "optB88-vdW single point on a slab in our DFT code, with a search for lower electronic states, 2 runs (64 to 68 atoms): 60 to 61 s each on 16 vCPUs (Intel Xeon).", "RPBE single point on a slab in our DFT code, with a search for lower electronic states, 2 runs (64 to 68 atoms): 22 to 93 s each on 16 vCPUs (Intel Xeon).", "searches for saddles and their ends with a learned potential, and not DFT (68 atoms): 19 s on one shared H100.", "rev-vdW-DF2 force constants of an adsorbate by finite differences in our DFT code (68 atoms): 446 s on 16 vCPUs (Intel Xeon)."]}